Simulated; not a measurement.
{"formula": "SiC", "space_group": "F-43m", "property": "a dopant's or impurity's charge states, levels and formation energy", "of": {"defect": "Y on C's site"}, "series": ["Guests on C's site in SiC (F-43m)", "Y on C's site in different crystals"], "results": {"r²SCAN": {"method": {"name": "r²SCAN supercell at one k-point, searched from several starting structures in PBEsol, corrected for its size, and set against HSE06's band edges, with the energies of the states that are stable or nearly so from a larger supercell of 144 atoms", "program": "VASP 6.6.1 for the supercells and the alignment of the band edges, and our DFT code for the host's permittivities, gap in HSE06 and competing phases, with our own scripts for the search, the relaxations and the size correction", "known_error": "As it's run here, 23 levels of single acceptors were 0.20 eV from measured ones on average, or 48% of their mean depth, and mostly too deep. It gave no value for 1 more, which may be the harder ones. The tests of the method as it's run here weren't blind: the calculation, and our rules for which values count, were refined after results on those cases had been seen, though nothing was fitted to them. With earlier builds and no larger supercell, a blind test missed our pass mark on 15 acceptors, whose depths were 0.20 eV from measured ones on average (75% of the mean depth), and mostly too large. Formation energies were checked only for 8 interstitial 3d metals in Si, and were 0.43 eV (16%) from measured ones on average, and mostly too low.", "formation_energies": "They are VASP's, all lowered by 0.07 eV, which is our DFT code's difference from it on single points at a charge of +2, each with its own elements. That is because VASP's PAW files here are lighter."}, "values": {"host_band_gap_in_HSE06_eV": 2.23, "stable_charges": [4, 3, 2, 1, 0], "transition_levels": [{"charges": "+4/+3", "above_valence_band_eV": 0.36, "below_conduction_band_eV": 1.86}, {"charges": "+3/+2", "above_valence_band_eV": 1.1, "below_conduction_band_eV": 1.13}, {"charges": "+2/+1", "above_valence_band_eV": 1.74, "below_conduction_band_eV": 0.48}, {"charges": "+1/0", "above_valence_band_eV": 1.76, "below_conduction_band_eV": 0.46}], "formation_energy_with_fermi_level_at_valence_band_top_eV": {"+5": 7.35, "+4": 6.48, "+3": 6.84, "+2": 7.94, "+1": 9.68, "0": 11.44, "-1": 13.99}, "formation_energy_with_fermi_level_in_mid_gap_eV": 10.16, "growth_for_these_energies": {"favours_the_defect": "most", "chemical_potentials_from_elements_at_0_K_eV": {"Y": -1.62, "C": -0.4}, "in_equilibrium_with": ["solid YSi from the Materials Project"]}, "unpaired_electrons": {"+4": 1, "+3": 0, "+2": 1, "+1": null, "0": 1}}, "bader_charges": {"method": "Bader's partition of r²SCAN's density in our DFT code, on VASP's structures and spins, in units of e. They are usually much smaller than formal charges.", "by_the_cell's_charge": {"+4": {"guest": 1.69, "atom_that_it_replaces": -2.89, "nearest_neighbours": [{"element": "Si", "count": 6, "mean_charge": 2.52, "in_the_perfect_crystal": 2.89}, {"element": "C", "count": 4, "mean_charge": -2.87, "in_the_perfect_crystal": -2.89}]}, "+3": {"guest": 1.61, "atom_that_it_replaces": -2.89, "nearest_neighbours": [{"element": "Si", "count": 6, "mean_charge": 2.45, "in_the_perfect_crystal": 2.89}, {"element": "C", "count": 4, "mean_charge": -2.89, "in_the_perfect_crystal": -2.89}]}, "+2": {"guest": 1.53, "atom_that_it_replaces": -2.89, "nearest_neighbours": [{"element": "Si", "count": 6, "mean_charge": 2.38, "in_the_perfect_crystal": 2.89}, {"element": "C", "count": 4, "mean_charge": -2.9, "in_the_perfect_crystal": -2.89}]}, "+1": {"guest": 1.43, "atom_that_it_replaces": -2.89, "nearest_neighbours": [{"element": "Si", "count": 5, "mean_charge": 2.21, "in_the_perfect_crystal": 2.89}, {"element": "C", "count": 5, "mean_charge": -2.9, "in_the_perfect_crystal": -2.89}]}, "0": {"guest": 1.42, "atom_that_it_replaces": -2.89, "nearest_neighbours": [{"element": "Si", "count": 6, "mean_charge": 2.22, "in_the_perfect_crystal": 2.89}, {"element": "C", "count": 4, "mean_charge": -2.93, "in_the_perfect_crystal": -2.89}]}}}, "second_code": {"method": "Our DFT code repeated the stable states in r²SCAN as single points on VASP's structures and spins, with its own PAW files and its own energies of the elements. It then searched each for a lower electronic state, with the spin free and the atoms held. The structures, the band edges, any change in a larger supercell and any hydrogen-like estimate are taken from the first calculation, so those aren't checked.", "levels_above_valence_band": {"(+4/+3)": {"VASP_eV": 0.36, "dft_eV": 0.4, "difference_as_percent_of_the_gap": 1.5}, "(+3/+2)": {"VASP_eV": 1.1, "dft_eV": 1.13, "difference_as_percent_of_the_gap": 1.4}, "(+2/+1)": {"VASP_eV": 1.74, "dft_eV": 1.75, "difference_as_percent_of_the_gap": 0.4}, "(+1/0)": {"VASP_eV": 1.76, "dft_eV": 1.77, "difference_as_percent_of_the_gap": 0.4}}, "formation_energy_from_the_elements_in_mid_gap": {"VASP_eV": 9.01, "dft_eV": 8.94, "difference_as_percent": -0.8}, "search_by_charge": {"+4": "It found no state more than 0.05 eV lower.", "+3": "It found no state more than 0.05 eV lower.", "+2": "It found no state more than 0.05 eV lower.", "+1": "It found no state more than 0.05 eV lower.", "0": "It found no state more than 0.05 eV lower."}}, "g0w0": {"method": "Our DFT code ran G₀W₀ from r²SCAN, without spin–orbit coupling, on the host's own cell, with a k-mesh of 6×6×6, and on the defect's closed shells, with the supercell's 72 sites and one k-point. A closed shell's quasiparticle gives the level with the atoms held, and our own code corrects that for the cell's size, taking its charge as a point. VASP's energy of the relaxation that follows is added where an electron leaves, and subtracted where one arrives. A level that takes several electrons at once is the mean of its steps. These levels weren't converged in the cell's size or checked against measurements, and a d or f level can depend strongly on the functional from which G₀W₀ starts.", "host's_gap_eV": 2.59, "levels": {"(+4/+3)": {"r²SCAN's_level_as_percent_of_HSE06's_gap": 16, "G₀W₀'s_level_above_its_valence_band_eV": 0.26, "as_percent_of_its_gap": 10, "steps": [{"from_charge": 3, "to_charge": 4, "G₀W₀'s_level_with_the_atoms_held_eV": -0.24, "r²SCAN's_relaxation_energy_eV": 0.28, "change_in_a_larger_supercell_eV": 0.23}]}, "(+3/+2)": {"r²SCAN's_level_as_percent_of_HSE06's_gap": 49, "G₀W₀'s_level_above_its_valence_band_eV": 1.13, "as_percent_of_its_gap": 44, "steps": [{"from_charge": 3, "to_charge": 2, "G₀W₀'s_level_with_the_atoms_held_eV": 1.44, "r²SCAN's_relaxation_energy_eV": 0.36, "change_in_a_larger_supercell_eV": 0.05}]}, "(+2/+1)": {"r²SCAN's_level_as_percent_of_HSE06's_gap": 78, "doubt": "Our DFT code warned of this quasiparticle, or it mixes several of r²SCAN's orbitals.", "G₀W₀'s_level_above_its_valence_band_eV": 1.88, "as_percent_of_its_gap": 73, "steps": [{"from_charge": 1, "to_charge": 2, "G₀W₀'s_level_with_the_atoms_held_eV": 1.58, "r²SCAN's_relaxation_energy_eV": 0.35, "change_in_a_larger_supercell_eV": -0.05}]}, "(+1/0)": {"r²SCAN's_level_as_percent_of_HSE06's_gap": 79, "G₀W₀'s_level_above_its_valence_band_eV": 1.77, "as_percent_of_its_gap": 68, "steps": [{"from_charge": 1, "to_charge": 0, "G₀W₀'s_level_with_the_atoms_held_eV": 2.42, "r²SCAN's_relaxation_energy_eV": 0.17, "further_fall_to_the_orientation_as_found_eV": 0.05, "note": "That relaxation is to the final state as relaxed again from its copy nearest the initial structure. The further fall is probably an artefact of this supercell and its k-point. It enters the level as a relaxation does, since the larger supercell's change counts from the orientation as found.", "change_in_a_larger_supercell_eV": -0.43}]}}}}, "HSE06": {"method": {"name": "HSE06 supercell at one k-point, with the atoms relaxed from where r²SCAN left them after a search in PBEsol, and corrected for its size, with r²SCAN's changes of energy in a larger supercell of 144 atoms", "program": "Our DFT code, after the semilocal runs in VASP 6.6.1, with our own scripts for the search, the relaxations and the size correction", "known_error": "As it's run here, 22 levels of single acceptors were 0.12 eV from measured ones on average, or 29% of their mean depth. It gave no value for 2 more, which may be the harder ones. The tests of the method as it's run here weren't blind: the calculation, and our rules for which values count, were refined after results on those cases had been seen, though nothing was fitted to them."}, "values": {"host_band_gap_eV": 2.23, "stable_charges": [4, 3, 2, 1, 0], "transition_levels": [{"charges": "+4/+3", "above_valence_band_eV": 0.26, "below_conduction_band_eV": 1.96}, {"charges": "+3/+2", "above_valence_band_eV": 1.09, "below_conduction_band_eV": 1.13}, {"charges": "+2/+1", "above_valence_band_eV": 1.64, "below_conduction_band_eV": 0.59}, {"charges": "+1/0", "above_valence_band_eV": 1.77, "below_conduction_band_eV": 0.45}]}}, "DD-RSH-CAM": {"method": {"name": "DD-RSH-CAM supercell at one k-point, with the atoms relaxed from where r²SCAN left them after a search in PBEsol, and corrected for its size, with r²SCAN's changes of energy in a larger supercell of 144 atoms", "program": "Our DFT code, after the semilocal runs in VASP 6.6.1, with our own scripts for the search, the relaxations and the size correction", "known_error": "As it's run here, 20 levels of single acceptors were 0.53 eV from measured ones on average, or 122% of their mean depth, and mostly too deep. We count that as a miss. It gave no value for 4 more, which may be the harder ones. The tests of the method as it's run here weren't blind: the calculation, and our rules for which values count, were refined after results on those cases had been seen, though nothing was fitted to them."}, "values": {"host_band_gap_eV": 2.44, "stable_charges": [4, 3, 2, 1, 0], "transition_levels": [{"charges": "+4/+3", "above_valence_band_eV": 0.39, "below_conduction_band_eV": 2.06}, {"charges": "+3/+2", "above_valence_band_eV": 1.24, "below_conduction_band_eV": 1.21}, {"charges": "+2/+1", "above_valence_band_eV": 1.76, "below_conduction_band_eV": 0.68}, {"charges": "+1/0", "above_valence_band_eV": 1.92, "below_conduction_band_eV": 0.52}]}}}, "agreement": "The functionals r²SCAN, HSE06 and DD-RSH-CAM agree that this defect can turn positive (a donor level), and that it is stable at a charge of +4, +3, +2, +1 and 0. A level counts here however deep it is, and needn't dope the crystal. Of the levels that can be compared, (+2/+1) differs most: r²SCAN, HSE06 and DD-RSH-CAM put it 78%, 74% and 72% of the way up their gaps, and differ by 6% of the gap. These results aren't independent: the hybrids start from r²SCAN's structures and spins, or from each other's, and try no other charge, and r²SCAN takes HSE06's band edges.", "formation_energy_from_the_elements_in_mid_gap": {"about": "The guest comes from its element at 0 K, and any atom that it replaces returns to its own, so no compound limits their chemical potentials. The Fermi level is in the middle of HSE06's gap, and each method has its own lowest charge there. The elements have r²SCAN's structures and magnetic orders in each method, but for weak moments and moves worth under 0.05 eV, and any change that r²SCAN found in a larger supercell is added in each. Unless it's noted otherwise, the r²SCAN and rev-vdW-DF2 values are VASP's, shifted by our DFT code's difference from it on single points in r²SCAN. The HSE06 value comes from the same code and supercells as its levels, with no dispersion forces. The rev-vdW-DF2 value comes from single points in VASP on r²SCAN's structures and spins, at each charge within 0.5 eV of the lowest in r²SCAN. HSE06's and rev-vdW-DF2's formation energies haven't been checked against measurements. HSE06's value rests on elemental Y, and a hybrid is poorly suited to a metal with partly filled d bands.", "r²SCAN": {"program": "VASP, shifted towards our DFT code", "charge": 2, "energy_eV": 8.94}, "HSE06": {"program": "our DFT code", "charge": 2, "energy_eV": 9.05, "by_charge_with_fermi_level_at_valence_band_top_eV": {"+4": 5.47, "+3": 5.73, "+2": 6.83, "+1": 8.47, "0": 10.24}}, "rev-vdW-DF2": {"program": "VASP, shifted towards our DFT code", "charge": 2, "energy_eV": 8.62}, "agreement": {"on_the_sign": "they agree", "spread_eV": 0.43, "spread_as_percent_of_the_mean_size": 5}}, "explaining_quantities": {"about": "These are for the first supercell, and the charges that came out stable, except those whose energy is only an estimate. Each functional relaxes from the last one's structure, and stops once it's predicted to gain under 8 meV more (16 in r²SCAN, after its first step), so distances may be a few hundredths of an Å off its own minimum, or still the last one's. One k-point can split bonds that should be equal, by as much as 6% for a soft centre in a narrow gap, and so a splitting of that size doesn't show a real distortion. A guest's move off its site may be false too. Orbitals are Kohn–Sham ones at the supercell's one k-point, which misses the band edges, and count from that functional's own valence-band top with no correction for the cell's charge, so they aren't transition levels. The nearest atoms needn't all be bonded.", "host_band_edges_on_r²SCAN's_structure_with_the_mean_potentials_aligned": {"r²SCAN": {"valence_band_top_eV": 0.0, "conduction_band_bottom_eV": 1.72}, "HSE06": {"valence_band_top_eV": -0.49, "conduction_band_bottom_eV": 1.74}}, "host_static_permittivity_in_r²SCAN_principal_values": [9.9, 9.9, 9.9], "r²SCAN": {"moments_and_shares": "within VASP's atomic spheres", "nearest_atoms_of_the_replaced_atom_Å": {"Si": [1.89, 1.89, 1.89, 1.89]}, "by_charge": {"+4": {"nearest_atoms_Å": {"Si": [2.5, 2.5, 2.76, 2.77, 2.86, 2.86], "C": [2.52, 2.52, 2.52, 2.53, 3.12]}, "guest_off_its_site_Å": 0.97, "largest_move_of_a_host_atom_Å": 1.02, "the_cell's_moment_μB": 1, "moment_on_the_guest_μB": 0.13, "highest_filled_orbital": {"eV": 0.3, "percent_on_the_guest": 20}, "lowest_empty_orbital": {"eV": 0.86, "percent_on_the_guest": 24}}, "+3": {"nearest_atoms_Å": {"Si": [2.47, 2.48, 2.77, 2.78, 2.84, 2.84], "C": [2.51, 2.52, 2.52, 2.52]}, "guest_off_its_site_Å": 0.99, "largest_move_of_a_host_atom_Å": 1.0, "the_cell's_moment_μB": 0, "highest_filled_orbital": {"eV": 0.56, "percent_on_the_guest": 21}, "lowest_empty_orbital": {"eV": 1.68, "percent_on_the_guest": 39}}, "+2": {"nearest_atoms_Å": {"Si": [2.47, 2.48, 2.69, 2.72, 2.84, 2.88], "C": [2.51, 2.52, 2.57, 2.57]}, "guest_off_its_site_Å": 0.95, "largest_move_of_a_host_atom_Å": 0.99, "the_cell's_moment_μB": 1, "moment_on_the_guest_μB": 0.3, "highest_filled_orbital": {"eV": 1.24, "percent_on_the_guest": 40}, "lowest_empty_orbital": {"eV": 2.03, "percent_on_the_guest": 17}}, "+1": {"is_settled": false, "nearest_atoms_Å": {"C": [2.45, 2.46, 2.75, 2.76, 2.87], "Si": [2.49, 2.5, 2.56, 2.72, 2.8, 3.06]}, "guest_off_its_site_Å": 0.91, "largest_move_of_a_host_atom_Å": 0.98, "the_cell's_moment_μB": 0, "highest_filled_orbital": {"eV": 1.57, "percent_on_the_guest": 44}, "lowest_empty_orbital": {"eV": 2.01, "percent_on_the_guest": 21}}, "0": {"nearest_atoms_Å": {"Si": [2.45, 2.45, 2.71, 2.72, 2.84, 2.85], "C": [2.54, 2.54, 2.55, 2.55]}, "guest_off_its_site_Å": 0.95, "largest_move_of_a_host_atom_Å": 0.97, "the_cell's_moment_μB": 1, "moment_on_the_guest_μB": 0.28, "highest_filled_orbital": {"eV": 1.5, "percent_on_the_guest": 20}, "lowest_empty_orbital": {"eV": 2.18, "percent_on_the_guest": 38}}}}, "HSE06": {"moments_and_shares": "Hirshfeld's and Voronoi's, in our DFT code", "nearest_atoms_of_the_replaced_atom_Å": {"Si": [1.89, 1.89, 1.89, 1.89]}, "by_charge": {"+4": {"nearest_atoms_Å": {"Si": [2.47, 2.49, 2.81, 2.81, 2.81, 2.82], "C": [2.49, 2.49, 2.5, 2.5]}, "guest_off_its_site_Å": 1.02, "largest_move_of_a_host_atom_Å": 1.01, "the_cell's_moment_μB": 1, "moment_on_the_guest_μB": 0.12, "highest_filled_orbital": {"eV": 0.61, "percent_on_the_guest": 9}, "lowest_empty_orbital": {"eV": 1.41, "percent_on_the_guest": 9}}, "+3": {"nearest_atoms_Å": {"Si": [2.45, 2.47, 2.8, 2.8, 2.81, 2.82], "C": [2.49, 2.49, 2.5, 2.5]}, "guest_off_its_site_Å": 1.04, "largest_move_of_a_host_atom_Å": 1.0, "the_cell's_moment_μB": 0, "highest_filled_orbital": {"eV": 0.86, "percent_on_the_guest": 10}, "lowest_empty_orbital": {"eV": 2.48, "percent_on_the_guest": 18}}, "+2": {"nearest_atoms_Å": {"Si": [2.46, 2.48, 2.69, 2.73, 2.81, 2.87], "C": [2.49, 2.5, 2.56, 2.56]}, "guest_off_its_site_Å": 0.97, "largest_move_of_a_host_atom_Å": 0.98, "the_cell's_moment_μB": 1, "moment_on_the_guest_μB": 0.26, "highest_filled_orbital": {"eV": 1.42, "percent_on_the_guest": 20}, "lowest_empty_orbital": {"eV": 2.7, "percent_on_the_guest": 6}}, "+1": {"nearest_atoms_Å": {"C": [2.45, 2.45, 2.76, 2.77, 2.86], "Si": [2.5, 2.5, 2.54, 2.7, 2.8]}, "guest_off_its_site_Å": 0.9, "largest_move_of_a_host_atom_Å": 0.97, "the_cell's_moment_μB": 0, "highest_filled_orbital": {"eV": 1.67, "percent_on_the_guest": 22}, "lowest_empty_orbital": {"eV": 2.6, "percent_on_the_guest": 7}}, "0": {"nearest_atoms_Å": {"Si": [2.45, 2.45, 2.71, 2.72, 2.84, 2.84], "C": [2.53, 2.53, 2.53, 2.53]}, "guest_off_its_site_Å": 0.96, "largest_move_of_a_host_atom_Å": 0.97, "the_cell's_moment_μB": 1, "moment_on_the_guest_μB": 0.25, "highest_filled_orbital": {"eV": 1.75, "percent_on_the_guest": 7}, "lowest_empty_orbital": {"eV": 2.71, "percent_on_the_guest": 17}}}}, "DD-RSH-CAM": {"moments_and_shares": "Hirshfeld's and Voronoi's, in our DFT code", "nearest_atoms_of_the_replaced_atom_Å": {"Si": [1.89, 1.89, 1.89, 1.89]}, "by_charge": {"+4": {"nearest_atoms_Å": {"Si": [2.48, 2.49, 2.79, 2.79, 2.83, 2.84], "C": [2.5, 2.5, 2.5, 2.51]}, "guest_off_its_site_Å": 1.0, "largest_move_of_a_host_atom_Å": 1.01, "the_cell's_moment_μB": 1, "moment_on_the_guest_μB": 0.12, "highest_filled_orbital": {"eV": 0.61, "percent_on_the_guest": 9}, "lowest_empty_orbital": {"eV": 1.69, "percent_on_the_guest": 9}}, "+3": {"nearest_atoms_Å": {"Si": [2.46, 2.48, 2.8, 2.8, 2.81, 2.82], "C": [2.49, 2.49, 2.5, 2.5]}, "guest_off_its_site_Å": 1.04, "largest_move_of_a_host_atom_Å": 1.0, "the_cell's_moment_μB": 0, "highest_filled_orbital": {"eV": 0.83, "percent_on_the_guest": 9}, "lowest_empty_orbital": {"eV": 2.74, "percent_on_the_guest": 18}}, "+2": {"nearest_atoms_Å": {"Si": [2.46, 2.48, 2.69, 2.73, 2.82, 2.87], "C": [2.49, 2.5, 2.56, 2.56]}, "guest_off_its_site_Å": 0.97, "largest_move_of_a_host_atom_Å": 0.98, "the_cell's_moment_μB": 1, "moment_on_the_guest_μB": 0.26, "highest_filled_orbital": {"eV": 1.42, "percent_on_the_guest": 20}, "lowest_empty_orbital": {"eV": 2.97, "percent_on_the_guest": 13}}, "+1": {"nearest_atoms_Å": {"C": [2.45, 2.45, 2.76, 2.77, 2.85], "Si": [2.5, 2.5, 2.54, 2.7, 2.8]}, "guest_off_its_site_Å": 0.9, "largest_move_of_a_host_atom_Å": 0.97, "the_cell's_moment_μB": 0, "highest_filled_orbital": {"eV": 1.67, "percent_on_the_guest": 22}, "lowest_empty_orbital": {"eV": 2.89, "percent_on_the_guest": 8}}, "0": {"nearest_atoms_Å": {"Si": [2.45, 2.45, 2.71, 2.72, 2.83, 2.84], "C": [2.52, 2.53, 2.53, 2.53]}, "guest_off_its_site_Å": 0.96, "largest_move_of_a_host_atom_Å": 0.97, "the_cell's_moment_μB": 1, "moment_on_the_guest_μB": 0.25, "highest_filled_orbital": {"eV": 1.74, "percent_on_the_guest": 7}, "lowest_empty_orbital": {"eV": 2.98, "percent_on_the_guest": 16}}}}}, "structure": {"host": {"relaxed_in": "r²SCAN", "relaxed_by": "our DFT code", "cell": {"a": 4.357}, "sites": [["Si", "4a", 0, 0, 0], ["C", "4c", 0.25, 0.25, 0.25]], "starting_structure": "a measured one from the Crystallography Open Database"}, "defect_in_r²SCAN": {"supercell_vectors_Å": [[0.0, -4.357, 8.713], [8.713, 0.0, 4.357], [-4.357, 8.713, 0.0]], "the_16_nearest_atoms_from_the_guest_by_charge_Å": {"+4": [["Si", 0.62, -1.7, 1.72], ["Si", 0.62, 1.7, -1.73], ["C", 1.25, 2.18, -0.04], ["C", 1.25, -0.01, 2.18], ["C", 1.25, 0.0, -2.19], ["C", 1.25, -2.19, 0.03], ["Si", -2.27, 1.11, 1.1], ["Si", -2.28, -1.11, -1.11], ["Si", 2.4, 1.1, 1.08], ["Si", 2.4, -1.11, -1.1], ["C", -0.96, 2.11, 2.09], ["C", -0.98, -2.11, -2.08], ["C", -1.01, -2.24, 2.24], ["C", -1.01, 2.24, -2.25], ["C", 3.41, 0.0, -0.01], ["Si", 0.13, 3.26, 1.06]], "+3": [["Si", 0.6, -1.68, 1.72], ["Si", 0.59, 1.68, -1.73], ["C", 1.25, 0.01, 2.18], ["C", 1.24, -2.19, 0.03], ["C", 1.24, -0.01, -2.19], ["C", 1.24, 2.2, -0.04], ["Si", -2.29, 1.12, 1.09], ["Si", -2.3, -1.1, -1.11], ["Si", 2.37, -1.1, -1.1], ["Si", 2.38, 1.12, 1.08], ["C", -0.98, 2.12, 2.08], ["C", -1.0, -2.11, -2.09], ["C", -1.04, -2.23, 2.24], ["C", -1.04, 2.26, -2.26], ["C", 3.39, 0.01, -0.01], ["Si", 0.1, 1.1, 3.25]], "+2": [["Si", 0.64, -1.71, 1.67], ["Si", 0.63, 1.64, -1.76], ["C", 1.29, -0.02, 2.15], ["C", 1.28, 2.16, -0.08], ["C", 1.27, -2.23, -0.01], ["C", 1.27, -0.05, -2.23], ["Si", -2.2, 1.1, 1.08], ["Si", -2.18, -1.15, -1.16], ["Si", 2.41, 1.08, 1.04], ["Si", 2.4, -1.14, -1.13], ["C", -0.94, 2.13, 2.1], ["C", -0.96, -2.21, -2.2], ["C", -1.0, -2.27, 2.21], ["C", -1.0, 2.22, -2.29], ["Si", 0.14, 1.08, 3.22], ["Si", 0.15, 3.24, 1.03]], "+1, not settled": [["C", 2.01, -0.24, 1.39], ["C", -0.21, 2.02, 1.38], ["Si", 1.42, -1.91, 0.74], ["Si", -1.89, 1.47, 0.72], ["Si", 0.92, 0.96, -2.19], ["Si", -1.35, -1.3, -1.96], ["C", -0.26, -2.38, 1.36], ["C", -2.41, -0.19, 1.34], ["Si", 0.88, 0.9, 2.5], ["C", 1.94, 1.93, -0.86], ["Si", -1.32, -1.27, 2.45], ["Si", 3.07, 0.87, 0.23], ["Si", 0.88, 3.07, 0.23], ["C", 2.01, -2.43, -0.9], ["C", -2.46, 2.04, -0.91], ["C", -0.22, -0.18, 3.51]], "0": [["Si", 1.68, 0.64, -1.66], ["Si", -1.66, 0.63, 1.68], ["C", -0.01, 1.28, -2.19], ["C", 0.03, 1.27, 2.2], ["C", -2.2, 1.28, -0.01], ["C", 2.21, 1.27, 0.04], ["Si", -1.13, -2.2, -1.11], ["Si", 1.13, -2.2, 1.14], ["Si", -1.09, 2.39, -1.09], ["Si", 1.12, 2.38, 1.12], ["C", -2.17, -0.95, -2.15], ["C", 2.18, -0.95, 2.18], ["C", 2.24, -1.01, -2.22], ["C", -2.24, -1.01, 2.25], ["C", 0.02, 3.42, 0.01], ["Si", -1.08, 0.13, -3.25]]}}}, "notes": {"on all the methods": ["Charges from +5 to −1 were calculated, in a supercell of 72 atoms whose images lie 9.7 Å apart. There, at one mean-value k-point, away from Γ, VASP relaxed 96 defect structures with PBEsol, and then, with r²SCAN, the best at each charge that the defect held. A relaxation stops, often at its first step in the second functional, once it is predicted to gain under 4 meV more in the first or 8 meV in the second (16 after its first step), and that gain is counted. One that runs out of steps may have up to 50 meV left. The size correction (after Kumagai and Oba) uses a static permittivity of 9.9. Of the structures in PBEsol, 60 began from random distortions, at charges of +4, +3, +2, +1 and 0. Where PBEsol left other forms near the best there, the lowest few were relaxed in r²SCAN too. Last, three in PBEsol began from the best structure of a nearby charge. That stage, with its finds carried to nearby charges, lowered the first supercell's own state by 0.07 eV at 0 and 0.50 eV at −1. Since the first supercell's size can decide between close structures, one more of them, at a charge of +2, was relaxed in r²SCAN in a larger one too. No clearly lower state came of that.", "Only the nearest neighbours are listed, so longer bonds may be left out.", "Every value leaves out spin–orbit coupling, which in r²SCAN hardly changes the host's gap.", "The host was relaxed with its symmetry kept. On a coarser k-mesh that both codes took, VASP's gap with the supercell's PAW files differs from our DFT code's in HSE06 by +0.004 eV (+0.2%), and in DD-RSH-CAM by +0.025 eV (+1.0%).", "DD-RSH-CAM's share of exact exchange comes from the electronic permittivity in r²SCAN, and wasn't made self-consistent. Fitted to the screening in the random-phase approximation on r²SCAN's bands, its inverse range is 1.45 Å⁻¹.", "The search can still miss a lower structure. In 91 settled defects of a random sample, twelve further random starting structures at each charge that they held lowered the least energy at some Fermi level by over 0.1 eV in 11, in r²SCAN's first supercell. The median of those falls was 0.4 eV (17% of the gap), and the largest 1.9 eV. Counting unstable charges too, 27 of 424 states fell by over 0.1 eV. This record's values include no such further random structures.", "At a charge of 0, the stage with random starts replaced the search's earlier state, for a gain of under 0.5 eV. That earlier state didn't go on to any larger supercell or hybrid, where it could be the lower. ", "To scale any error here, 0.1 eV is 4.5% of this crystal's gap in HSE06. The tests and other runs of ours that the methods' notes cite mostly used earlier builds of the programs."], "on r²SCAN": ["Aligned by the mean electrostatic potential, HSE06's valence-band top lies 0.49 eV below r²SCAN's, and its conduction-band bottom 0.01 eV above r²SCAN's, whose gap is 1.72 eV with the supercell's settings. Unless it is said below, a deep level stays put while those edges move, so its depth changes by that edge's shift.", "With r²SCAN, VASP also relaxed the states that are stable or nearly so in a larger supercell, of 144 atoms whose images lie 12.7 Å apart, and corrected them likewise. That changed their energies by +0.26 eV at +4, +0.48 eV at +3, +0.53 eV at +2, +0.48 eV at +1 and +0.05 eV at 0. The results include those changes, while the structures are the first cell's. Any other charge takes the change of the nearest one that was repeated. Counting from the valence-band top, the first cell alone gave (+4/+3) at 0.14 eV; (+3/+2) at 1.05 eV; (+2/+1) at 1.79 eV; (+1/0) shallow, about 0.041 eV from the conduction-band bottom by a hydrogen-like model. A still larger cell might move (+4/+3), (+1/0) and the formation energy by up to as much again, either way.", "No negative state was found to be stable in the gap (though the crossing (0/−1) lies only 0.32 eV inside the conduction band).", "At a charge of 0, with one unpaired electron and 42% of the atoms' spin on one Y, it has 6 Si at 2.45 to 2.85 Å and 4 C at 2.54 Å, where C had 4 Si at 1.89 Å, and lies 0.9 Å off the site, and 2 Si atoms have moved 1.0 Å away from the defect's site. At a charge of +1, it has 5 C at 2.45 to 2.87 Å and 5 Si at 2.49 to 2.80 Å, where C had 4 Si at 1.89 Å, and lies 0.9 Å off the site, and 2 Si atoms have moved 1.0 Å away from the defect's site. At a charge of +2, with one unpaired electron and 44% of the atoms' spin on one Y, it has 6 Si at 2.47 to 2.88 Å and 4 C at 2.51 to 2.57 Å, where C had 4 Si at 1.89 Å, and lies 0.9 Å off the site, and 2 Si atoms have moved 1.0 Å away from the defect's site. At a charge of +3, it has 6 Si at 2.47 to 2.84 Å and 4 C at 2.52 Å, where C had 4 Si at 1.89 Å, and lies 1.0 Å off the site, and 2 Si atoms have moved 1.0 Å away from the defect's site. At a charge of +4, with one unpaired electron and 64% of the atoms' spin on one Y and two Si, it has 6 Si at 2.50 to 2.86 Å and 4 C at 2.52 Å, where C had 4 Si at 1.89 Å, and lies 1.0 Å off the site, and 2 Si atoms have moved 1.0 Å away from the defect's site.", "The spin isn't settled, since in the first supercell, with two unpaired electrons the charge of +1 lies only about 0.09 eV higher than with none.", "The supercell's shape and volume were held, and the strain around this Y reaches its images, so the formation energies may be too high or too low.", "At a charge of +5, where it isn't stable, the last carriers may be the band's own, which only so small a cell holds near the defect. The size correction reaches 5.3 eV in the first supercell, so the energy at a charge of +5, +4 and +3 is less sure. The level (+4/+3) lies inside r²SCAN's own valence band, and would leave the gap if it moved with that edge to HSE06's. The charge +1 is stable by only 0.01 eV, which is within this method's error, so it may not be stable at all. Where Y has a partly filled d shell, its levels are less sure, since r²SCAN misplaces such a shell.", "The chemical potentials rest on energies at 0 K in r²SCAN, by our DFT code, of the elements, the host and any competing phases, each relaxed within its symmetry and searched for lower magnetic states in small cells. Those phases were picked from lists of known and predicted crystals by earlier calculations and learned potentials' estimates, so one may have been missed. Unmeasured cells that seem to be only the host with a little of the guest weren't counted.", "The formation energy depends only on the difference between the two chemical potentials, and other pairs may give the same."], "on HSE06": ["Our DFT code then relaxed the perfect cell and nine of the defect's structures in HSE06, on the same lattice. The perfect cell's atoms hardly moved. The valence-band top is the perfect cell's highest level, moved by HSE06's step from its k-point to the true top, and the gap of 2.2 eV is HSE06's by our DFT code.", "At each structure's end our DFT code searched for a lower electronic state, with the net spin free. The atoms were held in that search, so it can miss a state that is lower only once they have moved. For the states that count it found none more than 0.03 eV lower.", "With r²SCAN, VASP also relaxed the states that are stable or nearly so in a larger supercell, of 144 atoms whose images lie 12.7 Å apart, and corrected them likewise. That changed their energies by +0.26 eV at +4, +0.48 eV at +3, +0.53 eV at +2, +0.48 eV at +1 and +0.05 eV at 0. HSE06 wasn't run in that cell, and its energies at those charges are given the same changes. A still larger cell might move a level by up to as much again, either way. Any other charge takes the change of the nearest one that was repeated.", "As the Fermi level rises through the gap, the defect's charge goes from +4 to +3, then +2, then +1, then 0. (+4/+3) lies 0.26 eV above the valence-band top and 1.96 eV below the conduction-band bottom. (+3/+2) lies 1.09 eV above the valence-band top and 1.13 eV below the conduction-band bottom. (+2/+1) lies 1.64 eV above the valence-band top and 0.59 eV below the conduction-band bottom. (+1/0) lies 1.77 eV above the valence-band top and 0.45 eV below the conduction-band bottom. No negative state was found to be stable in the gap (though the crossing (0/−1) lies only 0.14 eV inside the conduction band).", "Counting from the valence-band top, the study from r²SCAN's energies, in the same gap, has (+4/+3) at 0.36 eV; (+3/+2) at 1.10 eV; (+2/+1) at 1.74 eV; (+1/0) at 1.76 eV.", "At a charge of 0, with one unpaired electron and 61% of the atoms' spin on one Y and two Si, it has 6 Si at 2.45 to 2.84 Å and 4 C at 2.53 Å, where C had 4 Si at 1.89 Å, and lies 1.0 Å off the site, and 2 Si atoms have moved 1.0 Å away from the defect's site. At a charge of +1, it has 5 C at 2.45 to 2.86 Å and 5 Si at 2.50 to 2.80 Å, where C had 4 Si at 1.89 Å, and lies 0.9 Å off the site, and 2 Si atoms have moved 0.9 to 1.0 Å away from the defect's site. At a charge of +2, with one unpaired electron and 61% of the atoms' spin on one Y and two Si, it has 6 Si at 2.46 to 2.87 Å and 4 C at 2.49 to 2.56 Å, where C had 4 Si at 1.89 Å, and lies 1.0 Å off the site, and 2 Si atoms have moved 1.0 Å away from the defect's site. At a charge of +3, it has 6 Si at 2.45 to 2.82 Å and 4 C at 2.49 Å, where C had 4 Si at 1.89 Å, and lies 1.0 Å off the site, and 2 Si atoms have moved 1.0 Å away from the defect's site. At a charge of +4, with one unpaired electron and 40% of the atoms' spin on two Si and one Y, it has 6 Si at 2.47 to 2.82 Å and 4 C at 2.49 Å, where C had 4 Si at 1.89 Å, and lies 1.0 Å off the site, and 2 Si atoms have moved 1.0 Å away from the defect's site.", "The defect's own relaxation in HSE06 gained 0.30 eV at +5, 0.03 eV at +4, 0.03 eV at +3, 0.02 eV at +2, 0.02 eV at +1, 0.02 eV at 0 and 0.01 eV at −1.", "That near the valence-band top, and at so high a charge, (+4/+3) may not lie in the gap at all, given the error of the correction for the cell's size.", "The charge +1 is stable by only 0.07 eV, which is within this method's error, so it may not be stable at all."], "on DD-RSH-CAM": ["Our DFT code then relaxed the perfect cell and nine of the defect's structures in DD-RSH-CAM, on the same lattice. The perfect cell's atoms hardly moved. The valence-band top is the perfect cell's highest level, moved by DD-RSH-CAM's step from its k-point to the true top, and the gap of 2.4 eV is DD-RSH-CAM's by our DFT code. DD-RSH-CAM's share of exact exchange falls from 100% at short range to 15% at long range, which is the inverse of the crystal's electronic permittivity, and is half way between at 0.3 Å.", "At each structure's end our DFT code searched for a lower electronic state, with the net spin free. The atoms were held in that search, so it can miss a state that is lower only once they have moved. For the states that count it found none more than 0.03 eV lower.", "With r²SCAN, VASP also relaxed the states that are stable or nearly so in a larger supercell, of 144 atoms whose images lie 12.7 Å apart, and corrected them likewise. That changed their energies by +0.26 eV at +4, +0.48 eV at +3, +0.53 eV at +2, +0.48 eV at +1 and +0.05 eV at 0. DD-RSH-CAM wasn't run in that cell, and its energies at those charges are given the same changes. A still larger cell might move a level by up to as much again, either way. Any other charge takes the change of the nearest one that was repeated.", "As the Fermi level rises through the gap, the defect's charge goes from +4 to +3, then +2, then +1, then 0. (+4/+3) lies 0.39 eV above the valence-band top and 2.06 eV below the conduction-band bottom. (+3/+2) lies 1.24 eV above the valence-band top and 1.21 eV below the conduction-band bottom. (+2/+1) lies 1.76 eV above the valence-band top and 0.68 eV below the conduction-band bottom. (+1/0) lies 1.92 eV above the valence-band top and 0.52 eV below the conduction-band bottom. No negative state was found to be stable in the gap (though the crossing (0/−1) lies only 0.06 eV inside the conduction band).", "Counting from the valence-band top, the study from r²SCAN's energies, in HSE06's gap of 2.2 eV, has (+4/+3) at 0.36 eV; (+3/+2) at 1.10 eV; (+2/+1) at 1.74 eV; (+1/0) at 1.76 eV. That puts (+4/+3) 1.86 eV, (+3/+2) 1.13 eV, (+2/+1) 0.48 eV and (+1/0) 0.46 eV below HSE06's conduction-band bottom.", "At a charge of 0, with one unpaired electron and 61% of the atoms' spin on one Y and two Si, it has 6 Si at 2.45 to 2.84 Å and 4 C at 2.53 Å, where C had 4 Si at 1.89 Å, and lies 1.0 Å off the site, and 2 Si atoms have moved 1.0 Å away from the defect's site. At a charge of +1, it has 5 C at 2.45 to 2.85 Å and 5 Si at 2.50 to 2.80 Å, where C had 4 Si at 1.89 Å, and lies 0.9 Å off the site, and 2 Si atoms have moved 0.9 to 1.0 Å away from the defect's site. At a charge of +2, with one unpaired electron and 60% of the atoms' spin on one Y and two Si, it has 6 Si at 2.46 to 2.87 Å and 4 C at 2.49 to 2.56 Å, where C had 4 Si at 1.89 Å, and lies 1.0 Å off the site, and 2 Si atoms have moved 1.0 Å away from the defect's site. At a charge of +3, it has 6 Si at 2.46 to 2.82 Å and 4 C at 2.49 Å, where C had 4 Si at 1.89 Å, and lies 1.0 Å off the site, and 2 Si atoms have moved 1.0 Å away from the defect's site. At a charge of +4, with one unpaired electron and 39% of the atoms' spin on two Si and one Y, it has 6 Si at 2.48 to 2.84 Å and 4 C at 2.50 Å, where C had 4 Si at 1.89 Å, and lies 1.0 Å off the site, and 2 Si atoms have moved 1.0 Å away from the defect's site.", "The defect's own relaxation in DD-RSH-CAM gained 0.24 eV at +5, 0.04 eV at +4, 0.03 eV at +3, 0.02 eV at +2, 0.02 eV at +1, 0.02 eV at 0 and 0.01 eV at −1.", "The charge +1 is stable by only 0.08 eV, which is within this method's error, so it may not be stable at all."]}, "run_times": ["HSE06 single point, with a search for lower states, in our DFT code (72 atoms): 85 s on 8 vCPUs (AMD EPYC).", "HSE06 relaxation, with a search for lower states, in our DFT code (72 atoms): 34 s on 8 vCPUs (AMD EPYC).", "HSE06 band edges of the host in our DFT code (2 atoms): 5 s on 16 vCPUs (AMD EPYC).", "HSE06 relaxation, with a search for lower states, in our DFT code, 9 runs (72 atoms): 12 to 32 s each on one H200.", "DD-RSH-CAM single point, with a search for lower states, in our DFT code (72 atoms): 107 s on 8 vCPUs (AMD EPYC).", "DD-RSH-CAM relaxation, with a search for lower states, in our DFT code (72 atoms): 48 s on 8 vCPUs (AMD EPYC).", "DD-RSH-CAM band edges of the host in our DFT code (2 atoms): 7 s on 16 vCPUs (AMD EPYC).", "DD-RSH-CAM relaxation, with a search for lower states, in our DFT code, 9 runs (72 atoms): 19 to 61 s each on one H200.", "HSE06 single point of a reference in our DFT code, 2 runs (2 to 4 atoms): 16 to 70 s each on 8 vCPUs (AMD EPYC, Intel Xeon).", "r²SCAN single point, with a search for lower states, in our DFT code, 6 runs (72 atoms): 36 to 51 s each on 8 vCPUs (AMD EPYC, Intel Xeon).", "r²SCAN single point of a reference in our DFT code, 2 runs (2 to 4 atoms): 4 to 26 s each on 8 vCPUs (AMD EPYC, Intel Xeon).", "G₀W₀ of the host in our DFT code (2 atoms): 5 s on 16 vCPUs (AMD EPYC).", "G₀W₀ of a doped supercell in our DFT code, 2 runs (72 atoms): 42 to 45 s each on 16 vCPUs (AMD EPYC)."]}